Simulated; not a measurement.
{"formula": "SrIr5Zn7", "space_group": "Imm2", "property": "relaxed structure and formation energy", "method": {"name": "r²SCAN", "program": "dft", "known_error": "On alloys and other crystals with few anions or none in our tests, it missed measured formation enthalpies by 0.05 eV per atom and volumes by 1.5% on average. Its competing phases and elements may have used any of our builds. Put on one zero, their energies agreed within 0.13 meV per atom in nine of ten, but about one magnetic run in fifty ended in another state."}, "notes": ["A learned potential took the relaxation's first steps, and DFT finished it. No distortion of lower symmetry was looked for, except any that an order of spins or orbitals brings, so the crystal may be unstable against one.", "The values with spin–orbit coupling rest on a further run, with no atom moved. All the others leave it out.", "The hull is built from a list of measured and predicted phases of these elements, in the same method. Most of those were relaxed by a learned potential and then loosely by DFT, which in a few left the potential's cell as it was.", "In our tests the cohesive energies of 22 transition metals missed by 0.4 eV per atom on average, and a compound carries its elements' errors in proportion.", "The states at the Fermi level are averaged over about 0.1 eV.", "A label such as Ir1 counts that element's sites, in the structure's order.", "The formation energy is relative to fcc Sr (ferromagnetic in r²SCAN, unlike the real metal; the moments lower that metal by about 8 meV per Sr atom), fcc Ir and hcp Zn.", "Our list of phases has no other structure of this formula, so none was compared."], "values": {"formation_energy_eV_per_atom": -0.279, "energy_above_hull_meV_per_atom": 45, "cohesive_energy_eV_per_atom": 3.95, "band_gap_eV": 0.0, "states_at_fermi_level_per_eV_per_atom": 0.46, "unenhanced_sommerfeld_coefficient_mJ_per_K2_per_mol_of_atoms": 1.09, "density_g_per_cm3": 12.08, "volume_Å3_per_atom": 15.93, "magnetic_order": "none", "formation_energy_with_spin_orbit_eV_per_atom": -0.277, "band_gap_with_spin_orbit_eV": 0.0, "states_at_fermi_level_with_spin_orbit_per_eV_per_atom": 0.57, "dimensions_of_bonding": 3, "is_polar": true, "nearest_neighbours_Å": {"Ir–Zn": 2.55, "Zn–Zn": 2.71, "Sr–Zn": 2.91}, "neighbours": {"Sr": "10 Zn at 2.91 to 3.40 Å and 10 Ir (4 at 3.35, 4 at 3.38 and 2 at 3.43 Å)", "Ir1": "6 Zn (2 at 2.57, 2 at 2.83 and 2 at 2.87 Å), 4 Ir at 2.64 Å and 2 Sr at 3.43 Å [distorted icosahedron]", "Ir2": "7 Zn at 2.55 to 2.73 Å, 3 Ir (1 at 2.64, 1 at 2.68 and 1 at 2.81 Å) and 2 Sr at 3.35 and 3.38 Å [icosahedron]", "Zn1": "4 Ir at 2.69 Å, 5 Zn (1 at 2.73, 2 at 2.83 and 2 at 2.89 Å) and 1 Sr at 2.91 Å", "Zn2": "3 Zn (1 at 2.73 and 2 at 2.83 Å), 6 Ir (4 at 2.73 and 2 at 2.87 Å) and 1 Sr at 2.91 Å", "Zn3": "4 Ir at 2.56 Å, 6 Zn (2 at 2.71, 2 at 2.79 and 2 at 2.89 Å) and 2 Sr at 3.40 Å [distorted icosahedron]", "Zn4": "5 Ir (2 at 2.55, 2 at 2.56 and 1 at 2.83 Å), 5 Zn (1 at 2.79, 2 at 2.83 and 2 at 2.94 Å) and 2 Sr at 3.36 Å", "Zn5": "5 Ir (1 at 2.57, 2 at 2.65 and 2 at 2.67 Å), 4 Zn (1 at 2.71, 1 at 2.82 and 2 at 2.94 Å) and 1 Sr at 3.01 Å"}, "lowest_mixture_of_other_formulas": [{"formula": "Ir4Zn9", "space_group": "I4/mmm", "share_of_atoms": 0.676, "formation_energy_eV_per_atom": -0.305, "structure_is_from": "our own calculations"}, {"formula": "Sr3Ir7Zn2", "space_group": "R-3m", "share_of_atoms": 0.274, "formation_energy_eV_per_atom": -0.36, "structure_is_by_analogy": true}, {"formula": "SrIr2Zn3", "space_group": "P6/mmm", "share_of_atoms": 0.05, "formation_energy_eV_per_atom": -0.383, "structure_is_by_analogy": true}], "energy_above_that_mixture_meV_per_atom": 45}, "structure": {"cell": {"a": 5.488, "b": 8.826, "c": 8.549}, "sites": [["Sr", "2a", 0, 0, 0], ["Ir", "2b", 0, 0.5, 0.2585], ["Ir", "8e", 0.244, 0.2535, 0.7545], ["Zn", "2a", 0, 0, 0.3405], ["Zn", "2a", 0, 0, 0.6598], ["Zn", "2b", 0, 0.5, 0.7353], ["Zn", "4d", 0, 0.2805, 0.5005], ["Zn", "4d", 0, 0.3404, 0.0066]], "relaxed_in": "r²SCAN", "before_relaxation": {"source": "a calculated one from the Alexandria database", "space_group": "Imm2", "cell": {"a": 5.535, "b": 8.91, "c": 8.668}, "sites": [["Sr", "2a", 0, 0, 0], ["Ir", "2b", 0, 0.5, 0.2611], ["Ir", "8e", 0.2439, 0.2529, 0.755], ["Zn", "2a", 0, 0, 0.3415], ["Zn", "2a", 0, 0, 0.6592], ["Zn", "2b", 0, 0.5, 0.7351], ["Zn", "4d", 0, 0.2826, 0.5009], ["Zn", "4d", 0, 0.3405, 0.0073]]}}, "notes_on_the_results": {"notes": ["The relaxed crystal is itself among the listed phases, one from Alexandria.", "No lower state came from starting with parallel or opposed spins."]}, "run_times": {"relaxation_and_ground_state": ["The learned potential PET-MAD, first guess at the structure, which DFT may not use (13 atoms): 15 s on 4 vCPUs (AMD EPYC).", "r²SCAN single point, 6 runs (13 atoms): from 19 s (160 k-points, light settings) to 47 s (160 k-points, spin-polarised, light settings) on 4 vCPUs (AMD EPYC), summing to 3.1 min.", "r²SCAN single point, 4 runs: from 20 s (13 atoms, 500 k-points) to 44 s (26 atoms, 96 k-points, spin-polarised, light settings) on 16 vCPUs (AMD EPYC), summing to 2.1 min.", "r²SCAN relaxation (13 atoms, 180 k-points, 6 steps): 16 s on 16 vCPUs (AMD EPYC).", "r²SCAN single point with band energies (13 atoms, 256 k-points, bands at 195 k-points): 25 s on 16 vCPUs (AMD EPYC).", "r²SCAN single point with density of states (13 atoms, 128 k-points, 1,024-point k-mesh for the density of states): 28 s on 16 vCPUs (AMD EPYC).", "r²SCAN+SOC single point with density of states (13 atoms, 128 k-points, 1,024-point k-mesh for the density of states): 67 s on 16 vCPUs (AMD EPYC).", "Together these used 84 vCPU-minutes."]}}